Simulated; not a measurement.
{"formula": "CuAs2O4", "space_group": "P4_2/mbc", "property": "the electronic and static permittivities, Born charges and optical vibrations at Γ", "method": {"name": "the dielectric response, starting from the crystal as relaxed in RPBE", "program": "our DFT code", "run_in": "RPBE", "as_run": ["Our DFT code calculated the response to a field and the vibrations at Γ by perturbation theory in RPBE, for the relaxed crystal, in its magnetic order."], "by_quantity": ["birefringence: RPBE, of the electrons alone, at long wavelengths; in size", "refractive index: RPBE, of the electrons alone, at long wavelengths"], "in_general": "Perturbation theory gives the electronic permittivity and, except in most magnets, the Born charges. Where it can't take the ground state's functional, another stands in. Harmonic vibrations give the ions' part. Against measurements, r²SCAN's electronic permittivity was typically 5% off (HSE06's 2%), at worst 31% high or 66% low, and the top frequency 3%. Across 120 crystals, r²SCAN's static permittivity was typically 4% off below 20, and 21% above. Our DFT code gives the electrons' response and force constants. A repeat uses VASP. Our own scripts take slopes where runs give only forces or Berry phases, impose symmetry and sum rules, find the modes, and apply Gonze and Lee's formulas.", "caveats": ["In our tests r²SCAN's ε∞ was 7% above measurement in GaAs, but 29% in Cu₂O, whose band edge has d states."]}, "notes": ["Our DFT code calculated the response to a field and the vibrations at Γ by perturbation theory in RPBE, for the relaxed crystal, in its magnetic order."], "caution": "Some of these results are doubtful; see the notes after them.", "values": {"electronic_permittivity": 3.17, "static_permittivity": null, "refractive_index": 1.781, "birefringence": 0.506, "lowest_optical_vibration_at_Γ_in_cm⁻¹": -14, "highest_vibration_at_Γ_without_the_longitudinal_shift_in_cm⁻¹": 730, "highest_vibration_at_Γ_with_the_longitudinal_shift_in_cm⁻¹": 730}, "structure": {"cell": {"a": 10.594, "c": 5.717}, "sites": [["Cu", "4d", 0, 0.5, 0.25], ["As", "8h", 0.1365, 0.2486, 0], ["O", "8g", 0.2534, 0.7534, 0.25], ["O", "8h", 0.0904, 0.4143, 0]], "relaxed_in": "RPBE", "starting_structure": "a measured one from the Crystallography Open Database"}, "notes_on_the_results": {"notes": ["Electronic permittivity ε∞, with the ions held: 2.55 in the plane of a and b and 4.42 along c, with a mean of 3.17. Well below the gap and above the vibrations, the mean gives a refractive index of 1.781, and the birefringence is 0.506, with the higher index for a field along c. In RPBE, whose gaps are usually too narrow, the least direct gap is only 1.11 eV, so the index and the figures that follow from it may be too large. In our tests r²SCAN's ε∞ was 7% above measurement in GaAs, but 29% in Cu₂O, whose band edge has d states.", "Born charges in e, as means over directions: Cu +1.50 (principal values +0.66, +1.58 and +2.26), As +2.45 (principal values +1.21, +2.26 and +3.89), O1 −1.87 (principal values −4.22, −1.09 and −0.32), O2 −1.33 (principal values −2.20, −1.34 and −0.45).", "The static permittivity is too unsure to count as a result. A polar vibration, at 20 cm⁻¹, is too near zero to tell whether the crystal would distort, since for such a vibration a real frequency under 29 cm⁻¹ can't be told from an imaginary one. As calculated, the static permittivity would be 3.72 in the plane of a and b and 11.1 along c, with a mean of 6.19.", "Optical vibrations at Γ, without the longitudinal shift, run from 14i to 730 cm⁻¹, and number 81. Other imaginary ones lie at 12i cm⁻¹. The lowest one's kinetic energy is 49% O and 48% As, and the highest one's 90% O. With the field that a long polar wave brings, the polar vibrations reach 720 cm⁻¹ at most, so the highest frequency is still the 730 of one that isn't polar.", "By site, the lowest vibration's kinetic energy is 49% O1 and 48% As."], "on_the_method": {"caveats": ["In RPBE, whose gaps are usually too narrow, the least direct gap is only 1.11 eV, so the index and the figures that follow from it may be too large.", "Other imaginary ones lie at 12i cm⁻¹.", "The static permittivity is too unsure to count as a result. A polar vibration, at 20 cm⁻¹, is too near zero to tell whether the crystal would distort, since for such a vibration a real frequency under 29 cm⁻¹ can't be told from an imaginary one."]}}, "run_times": {"this_calculation": ["Our DFT code, RPBE DFPT Γ-point phonons, permittivity and Born charges with their ground state (28 atoms, 54 k-points, 96-point k-mesh for the field's response in a reduced basis, spin-polarised): 28 min on 32 vCPUs (AMD EPYC)."]}}